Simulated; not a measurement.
{"formula": "YRh2B", "space_group": "P6_222", "property": "electric field gradients and quadrupole couplings", "method": {"name": "r²SCAN", "program": "dft", "known_error": "In our tests on 74 crystals, 83 quadrupole couplings of various elements lay typically 10% from the measured ones, and within 25% four times in five, though small ones can be far off."}, "notes": ["The gradients are for atoms at rest. Vzz is the tensor's principal value of largest size. A coupling is the size of eQVzz/h, for the isotope's tabulated quadrupole moment Q (Stone, IAEA, INDC(NDS)-0833, 2021)."], "caution": "Some of these results are doubtful; see the notes after them.", "structure": {"cell": {"a": 5.325, "c": 7.531}, "sites": [["Y", "3c", 0.5, 0, 0], ["Rh", "6i", 0.1457, 0.2914, 0], ["B", "3d", 0.5, 0, 0.5]], "relaxed_in": "r²SCAN", "starting_structure": "a calculated one from the Alexandria database"}, "values": {"sites": {"Y": {"Vzz_1e21_V_per_m2": -4.5, "asymmetry": 0.2}, "Rh": {"Vzz_1e21_V_per_m2": -8.1, "asymmetry": 0.77}, "B": {"Vzz_1e21_V_per_m2": -1.04, "asymmetry": 0.93, "Vzz_axis": "at right angles to c", "isotope": "11B", "quadrupole_coupling_size_MHz": 1.02, "highest_NQR_line_MHz": 0.579}}}, "ground_state": {"method": "r²SCAN", "program": "dft", "energy_above_hull_meV_per_atom": 44, "magnetic_order": "none"}, "notes_on_the_results": {"notes": ["By Löwdin's projections, B's p orbital along the axis of Vzz holds 0.93 electrons, and the two across it 0.79 each on average. These counts move charge from anions to cations, so they compare only between sites with like neighbours, and to about 0.03 electron. In our tests an imbalance of under 0.2 electron followed the gradient poorly.", "At Y and Rh, a coarser mesh of k-points may change the gradient by up to a quarter, or by 0.04 × 10²¹ V/m² where it is small.", "Where the asymmetry is near 1, Vzz's sign and axis say little.", "The remaining notes are on the crystal's structure and ground state.", "Another structure of this formula, one built by analogy with a form of CeRh₂Si, in space group Cmcm, lies 44 meV per atom below the crystal."]}, "run_times": {"this_property": ["r²SCAN single point with electric field gradients (12 atoms, 1,296 k-points): 13 s on 16 vCPUs (Intel Xeon).", "r²SCAN single point with electric field gradients (12 atoms, 700 k-points): 51 s on 4 vCPUs (Intel Xeon).", "r²SCAN single point (12 atoms, 700 k-points): 44 s on 4 vCPUs (Intel Xeon).", "Together these used 9.8 vCPU-minutes."]}}